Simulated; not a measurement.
{"formula": "Y2AuZn2", "space_group": "C2/m", "property": "Bader charges", "method": {"name": "r²SCAN, with Bader's analysis of the density", "program": "our DFT code", "known_error": "In our tests on over 100 crystals, our DFT code's and VASP's mean charges of an element differed by 0.01 e in the median, and by about 0.3 e at most, in perchlorates, where our DFT code's match a calculation with all the electrons."}, "notes": ["Sites are numbered by element in the order of the structure's list, and are given only where an element's atoms differ by 0.05 e or more.", "A Bader charge is not an oxidation state: in a salt it's usually smaller, and in an alloy it also counts how the atoms share the space.", "Our own script averages the atoms' charges, and gives any maximum of the density on a bond between two like atoms of a non-metal or metalloid to those atoms.", "Electrons between the atoms, as in an electride, count as an atom's unless the density has a maximum there.", "The values leave out spin–orbit coupling."], "values": {"mean_charges_e": {"Y": 1.62, "Au": -1.64, "Zn": -0.8}, "charges_of_unlike_sites_e": {"Y1": 1.68, "Y2": 1.56, "Zn1": -0.34, "Zn2": -1.27}, "mean_basin_volumes_Å3": {"Y": 17.4, "Au": 28.5, "Zn": 22.8}}, "structure": {"cell": {"a": 10.292, "b": 4.45, "c": 10.539, "beta": 115.43}, "sites": [["Y", "4i", 0.0229, 0, 0.3383], ["Y", "4i", 0.1942, 0, 0.1115], ["Au", "4i", 0.2714, 0, 0.6644], ["Zn", "4i", 0.364, 0, 0.4389], ["Zn", "4i", 0.4816, 0, 0.1104]], "relaxed_in": "r²SCAN", "starting_structure": "a calculated one from the Alexandria database"}, "ground_state": {"method": "r²SCAN", "program": "our DFT code", "energy_above_hull_meV_per_atom": 83, "magnetic_order": "none"}, "run_times": {"this_property": ["Our DFT code, r²SCAN single point with Bader charges (10 atoms, 480 k-points): 16 s on 16 vCPUs (AMD EPYC)."]}}